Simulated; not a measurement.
{"material": "ZrO2 with Al on 3.12% of the cation sites, Y on 3.12% of the cation sites and compensating vacancies on 1.56% of the O sites, stress-free", "series": ["Fluorite oxides with 1 Al on cation sites, 1 Y on cation sites and 1 anion vacancy, in a cell of 32 formula units, stress-free: the host changes", "ZrO2 with 1 Al on cation sites, 1 X on cation sites and 1 anion vacancy, in a cell of 32 formula units, stress-free: the element X changes", "ZrO2 with n Al on cation sites, n Y on cation sites and n anion vacancies, in a cell of 32 formula units, stress-free: the number n changes"], "method": "Plane-wave PAW DFT in our DFT code, with static nuclei, in a neutral periodic cell of 32 formula units, Zr30AlYO63. Structures were searched with the learned potential PET-MAD, which also proposed the steps, and relaxed on r²SCAN+rVV10's forces at the k-point (¼, ¼, ¼). Values in r²SCAN, PBEsol and LDA are each relaxed again in that functional, on its own lattice, and HSE06's are single points on the r²SCAN+rVV10 structures. Energies, gaps and charges are taken on four k-points that include Γ, after a search for lower electronic states, which also tries spin in the main method, and in the others if the gap is narrow. A gap is between the last filled and the first empty level there, a defect's included. The smooth cutoff is centred at 570 eV, or 510 eV in HSE06. The cell's edges are free and its angles held. The polar phase's long axis is a, its polar and spacer layers alternate along b, and its polar axis is c. Space groups are those of the pure oxides. The starting state was tested for a plateau by relaxing its atoms further, towards 0.001 eV/Å, and then its cell if they moved, and any fall of over 0.5 meV per formula unit was kept. The reversed states and any minimum on a route weren't tested so. The cations are in one fixed quasi-random arrangement. Coordinations are Hoppe's effective ones, with their weighted bond lengths. The dopants' and vacancies' sites aren't searched again in the reversed state, so it can differ in energy. Uniform reversal is a climbing elastic band on which the rows of anions along c are held in step, as is the ions' net shift along a and b. The atoms are otherwise free. A barrier is its top over the starting state. That top wasn't tested for a second unstable direction, so a lower way may lie beside it. The polarisation is half the charge that a reversal moves along c, by Berry phases. Those phases, and the images' and the reversed state's energies, are at (¼, ¼, ¼). The steepest slope is the field along c at which the band's own path would run downhill throughout. Nothing is relaxed in a field, so it only estimates the intrinsic coercive field. Real films switch by nuclei and moving walls, at lower fields. The free path holds no atoms, and its barrier depends on the cell's size. It was searched with PET-MAD, on which its way between the saddles rests. The other methods have only the saddle that is highest in the main one.", "known_errors": ["The checks against measurements give mean differences, for r²SCAN+rVV10 unless another method is named. Our marks were set beforehand. A value's is in brackets, and changes between compositions or stresses have to be within 50% of their size, with 80% going the right way.", "The polarisation by the tetragonal route, against spontaneous ones inferred from Y-doped HfO2 films: 12% off on 3 values (mark 20%). This met our marks.", "That polarisation, against √3 times the remanent one of (111) HfO2 films with Ce, Y or Zr: 2.1 times as large on 5 values (mark 20%); the changes are 46% off; 2 of 2 go the right way. This missed our marks. A remanent value counts only the part of a film that is polar and switches.", "The steepest slope of a uniform reversal's energy against its polarisation, on the route where it's least, against the coercive fields along c of (111) HfO2 films with Ce, Y or Zr: 7.7 times as large on 5 values (mark 50%). This missed our marks. Films switch by nuclei and moving walls.", "Barriers have no measured values. Other dopants weren't checked, nor the effects of vacancies or strain.", "VASP's r²SCAN+rVV10 differs by 4% on 22 barriers (of 74 meV per formula unit on average).", "In undoped crystals, on 24 barriers (of 106 meV per formula unit on average), the differences from the RPA are 5% for r²SCAN+rVV10, 7% for r²SCAN, 5% for PBEsol, 9% for LDA and 12% for HSE06.", "The free path is searched twice, the second time harder, and the lower sound one is kept. ", "Our DFT code warns that the Berry phases' mesh is coarse, but 2×2×4 k-points changed 15 polarisations by 0.3% at most.", "Another quasi-random arrangement of the dopants changed 48 uniform barriers by 11% on average, and 37 meV per formula unit at most."], "starting_state": {"r²SCAN+rVV10": {"a_b_c_A": [5.275, 5.07, 5.1], "volume_per_cation_site_A3": 34.09, "by_element": {"Al": {"coordination": 4.9, "bond_A": 1.881, "bader_charge_e": 2.58}, "Zr": {"coordination": 6.6, "bond_A": 2.14, "bader_charge_e": 2.69}, "Y": {"coordination": 6.9, "bond_A": 2.264, "bader_charge_e": 2.25}, "O": {"coordination": 3.3, "bond_A": 2.132, "bader_charge_e": -1.36}}, "mean_anion_shifts_from_fluorite_A": {"tetragonal_along_a": 0.354, "polar_along_c": 0.25, "antipolar_along_c": 0.256}}, "gap_eV": {"r²SCAN+rVV10": 4.04, "HSE06": 5.19}}, "uniform_reversal": {"by the tetragonal structure": {"motion": "The threefold oxygens go back through their fluorite sites, and the same layers end polar.", "barrier_meV_per_formula_unit": {"r²SCAN+rVV10": 21.8, "r²SCAN": 26.4, "PBEsol": 24.4, "HSE06": 22.9}, "polarisation_uC_per_cm2": {"r²SCAN+rVV10": 43.9, "r²SCAN": 41.7, "PBEsol": 47.5, "LDA": 49.5}, "steepest_slope_as_a_field_there_and_back_MV_per_cm": {"r²SCAN+rVV10": [7.8, 7.1], "r²SCAN": [9.0, 7.1], "PBEsol": [7.7, 6.5], "LDA": [9.3, 9.1]}, "reversed_state's_energy_meV_per_formula_unit": {"r²SCAN+rVV10": 10.5, "r²SCAN": 11.2, "PBEsol": 9.0, "LDA": 7.5}, "r²SCAN+rVV10": {"tetragonal_minimum": "yes", "anions'_mean_travel_against_the_cations_A": 0.483, "effective_charge_of_an_anion_over_that_travel_e": -1.96, "images": {"charge_switched_uC_per_cm2": [0.0, 6.1, 12.8, 21.4, 29.0, 37.0, 46.8, 55.7, 63.6, 71.8, 77.3, 82.5, 87.8], "energy_meV_per_formula_unit": [0.0, 5.2, 15.9, 21.8, 16.5, 5.0, -1.5, 4.7, 14.7, 19.5, 18.0, 13.6, 10.5], "largest_force_left_eV_per_A": 0.05}}, "top": {"r²SCAN+rVV10": {"a_b_c_A": [5.243, 5.092, 5.101], "volume_per_cation_site_A3": 34.05, "by_element": {"Al": {"coordination": 4.6, "bond_A": 1.86, "bader_charge_e": 2.58}, "Zr": {"coordination": 6.3, "bond_A": 2.135, "bader_charge_e": 2.69}, "Y": {"coordination": 7.2, "bond_A": 2.282, "bader_charge_e": 2.26}, "O": {"coordination": 3.1, "bond_A": 2.126, "bader_charge_e": -1.36}}, "mean_anion_shifts_from_fluorite_A": {"tetragonal_along_a": 0.303, "polar_along_c": 0.123, "antipolar_along_c": 0.108}}, "gap_eV": {"r²SCAN+rVV10": 4.3, "HSE06": 5.45}}}, "with the layers changing roles": {"motion": "The spacer layers turn polar as the polar ones turn into spacers. Halfway is the Pbcn structure, or the tetragonal one where the antipolar shift vanishes.", "barrier_meV_per_formula_unit": {"r²SCAN+rVV10": 26.5, "r²SCAN": 24.6, "PBEsol": 27.6, "HSE06": 24.8}, "polarisation_uC_per_cm2": {"r²SCAN+rVV10": 44.3, "r²SCAN": 41.9, "PBEsol": 45.5, "LDA": 47.7}, "steepest_slope_as_a_field_there_and_back_MV_per_cm": {"r²SCAN+rVV10": [6.7, 4.8], "r²SCAN": [6.6, 4.3], "PBEsol": [7.2, 4.0], "LDA": [8.7, 6.2]}, "reversed_state's_energy_meV_per_formula_unit": {"r²SCAN+rVV10": 21.6, "r²SCAN": 20.3, "PBEsol": 21.6, "LDA": 22.9}, "antipolar_shift_near_halfway_A": {"r²SCAN+rVV10": 0.01, "r²SCAN": 0.01, "PBEsol": 0.01, "LDA": 0.03}, "r²SCAN+rVV10": {"anions'_mean_travel_against_the_cations_A": 0.489, "effective_charge_of_an_anion_over_that_travel_e": -1.96, "images": {"charge_switched_uC_per_cm2": [0.0, 5.1, 10.5, 16.5, 20.2, 23.4, 32.5, 40.0, 47.2, 59.1, 67.0, 71.5, 75.9, 83.4, 88.7], "energy_meV_per_formula_unit": [0.0, 3.6, 11.0, 18.1, 20.5, 20.9, 16.7, 9.7, 4.7, 11.8, 21.6, 25.7, 26.6, 23.6, 21.6], "largest_force_left_eV_per_A": 0.07}}, "top": {"r²SCAN+rVV10": {"a_b_c_A": [5.264, 5.099, 5.098], "volume_per_cation_site_A3": 34.21, "by_element": {"Al": {"coordination": 4.0, "bond_A": 1.793, "bader_charge_e": 2.57}, "Zr": {"coordination": 6.3, "bond_A": 2.135, "bader_charge_e": 2.69}, "Y": {"coordination": 7.1, "bond_A": 2.282, "bader_charge_e": 2.26}, "O": {"coordination": 3.2, "bond_A": 2.124, "bader_charge_e": -1.36}}, "mean_anion_shifts_from_fluorite_A": {"tetragonal_along_a": 0.324, "polar_along_c": -0.164, "antipolar_along_c": 0.137}}, "gap_eV": {"r²SCAN+rVV10": 4.16, "HSE06": 5.3}}}, "across the cation planes": {"motion": "The threefold oxygens go on through a plane of cations, by the Pbcm structure. That moves charge the opposite way to the other two routes.", "barrier_meV_per_formula_unit": {"r²SCAN+rVV10": 117.4, "r²SCAN": 130.5, "PBEsol": 120.4, "LDA": 115.8, "HSE06": 149.5}, "polarisation_uC_per_cm2": {"r²SCAN+rVV10": 70.0, "r²SCAN": 71.5, "PBEsol": 69.6, "LDA": 69.4}, "steepest_slope_as_a_field_there_and_back_MV_per_cm": {"r²SCAN+rVV10": [12.0, 11.9], "r²SCAN": [12.8, 12.6], "PBEsol": [12.8, 12.4], "LDA": [12.9, 12.9]}, "reversed_state's_energy_meV_per_formula_unit": {"r²SCAN+rVV10": -0.1, "r²SCAN": -0.1, "PBEsol": -0.2, "LDA": -0.1}, "r²SCAN+rVV10": {"anions'_mean_travel_against_the_cations_A": 0.755, "effective_charge_of_an_anion_over_that_travel_e": -2.01, "images": {"charge_switched_uC_per_cm2": [0.0, 8.5, 19.0, 33.4, 50.4, 69.4, 88.8, 106.0, 120.5, 131.3, 140.1], "energy_meV_per_formula_unit": [0.0, 9.1, 28.2, 60.3, 99.6, 117.3, 100.7, 63.6, 29.3, 9.4, -0.1], "largest_force_left_eV_per_A": 0.04}}, "top": {"r²SCAN+rVV10": {"a_b_c_A": [5.272, 5.018, 5.021], "volume_per_cation_site_A3": 33.21, "by_element": {"Al": {"coordination": 4.9, "bond_A": 1.874, "bader_charge_e": 2.58}, "Zr": {"coordination": 6.2, "bond_A": 2.128, "bader_charge_e": 2.67}, "Y": {"coordination": 6.6, "bond_A": 2.272, "bader_charge_e": 2.24}, "O": {"coordination": 3.1, "bond_A": 2.109, "bader_charge_e": -1.35}}, "mean_anion_shifts_from_fluorite_A": {"tetragonal_along_a": 0.35, "polar_along_c": 0.615, "antipolar_along_c": 0.615}}, "gap_eV": {"r²SCAN+rVV10": 3.92, "HSE06": 5.0}}}}, "easiest_uniform_route": {"r²SCAN+rVV10": "by the tetragonal structure", "r²SCAN": "with the layers changing roles or by the tetragonal structure (within 2 meV)", "PBEsol": "by the tetragonal structure", "HSE06": "by the tetragonal structure or with the layers changing roles (within 2 meV)"}, "lowest_free_path_found": {"search": "PET-MAD relaxed 14 paths, towards 3 reversed states. The one that was kept, by its r²SCAN+rVV10 top, began as the route by the tetragonal structure, taken as a moving front. It has 3 high summits in PET-MAD, of which r²SCAN+rVV10 refined 1.", "barrier_meV_per_formula_unit": {"r²SCAN+rVV10": 15.0, "r²SCAN": 14.8, "PBEsol": 15.9, "LDA": 11.9, "HSE06": 15.3}, "r²SCAN+rVV10": {"barrier_eV_per_cell": 0.48, "barrier_over_the_lowest_uniform_one": 0.69, "rows_of_oxygen_at_the_top": {"under a fifth of the way": 0, "on their way": 5, "over four fifths of the way": 3}}, "top": {"r²SCAN+rVV10": {"a_b_c_A": [5.252, 5.084, 5.109], "volume_per_cation_site_A3": 34.1, "by_element": {"Al": {"coordination": 4.0, "bond_A": 1.791, "bader_charge_e": 2.57}, "Zr": {"coordination": 6.4, "bond_A": 2.137, "bader_charge_e": 2.69}, "Y": {"coordination": 7.4, "bond_A": 2.299, "bader_charge_e": 2.26}, "O": {"coordination": 3.2, "bond_A": 2.124, "bader_charge_e": -1.36}}, "mean_anion_shifts_from_fluorite_A": {"tetragonal_along_a": 0.314, "polar_along_c": -0.15, "antipolar_along_c": -0.127}}, "gap_eV": {"r²SCAN+rVV10": 4.35, "HSE06": 5.49}}}, "changes": {"from": "ZrO2, stress-free", "the barrier to uniform reversal by the tetragonal structure, in meV per formula unit": {"r²SCAN+rVV10": -20.4, "r²SCAN": -14.4, "PBEsol": -17.1, "HSE06": -18.2, "methods_agree_on_the_sign": "yes"}, "the barrier to uniform reversal with the layers changing roles, in meV per formula unit": "Not compared, as the two cases' bands pass by different structures halfway.", "the barrier to uniform reversal across the cation planes, in meV per formula unit": {"r²SCAN+rVV10": -11.7, "r²SCAN": -11.9, "PBEsol": -14.4, "LDA": -14.9, "HSE06": -14.3, "methods_agree_on_the_sign": "yes"}, "the barrier on the lowest free path found, in meV per formula unit": {"r²SCAN+rVV10": -27.2, "r²SCAN": -26.0, "PBEsol": -25.7, "LDA": -26.4, "HSE06": -25.6, "methods_agree_on_the_sign": "yes", "note": "The two paths differ in kind, as only one has its rows in step at its top."}, "the polarisation that reverses by the tetragonal structure, in μC/cm²": {"r²SCAN+rVV10": -9.8, "r²SCAN": -10.0, "PBEsol": -7.0, "LDA": -6.9, "methods_agree_on_the_sign": "yes"}, "the polarisation that reverses across the cation planes, in μC/cm²": {"r²SCAN+rVV10": 3.5, "r²SCAN": 3.7, "PBEsol": 3.4, "LDA": 3.3, "methods_agree_on_the_sign": "yes"}}, "r²SCAN+rVV10_structure_at_the_top_by_the_tetragonal_structure": {"cell_A": [[10.486, 0.0, 0.0], [0.0, 10.184, 0.0], [0.0, 0.0, 10.203]], "fractional_positions": {"Al": "0.0547 0.0300 0.0359", "Zr": "0.0063 0.0047 0.5034; 0.9968 0.2433 0.2521; 0.9852 0.2453 0.7598; 0.0095 0.5080 0.0073; 0.0048 0.5002 0.5020; 0.9958 0.7497 0.2525; 0.9952 0.7393 0.7438; 0.2531 0.9994 0.2641; 0.2343 0.0053 0.7619; 0.2575 0.2563 0.0056; 0.2518 0.2467 0.5089; 0.2391 0.5056 0.7560; 0.2498 0.7523 0.0057; 0.2537 0.7502 0.5080; 0.5101 0.0043 0.0090; 0.5076 0.0098 0.5058; 0.4927 0.2508 0.2610; 0.4854 0.2473 0.7532; 0.5028 0.4971 0.0143; 0.5071 0.5093 0.5082; 0.4885 0.7438 0.2591; 0.4858 0.7450 0.7585; 0.7480 0.9975 0.2545; 0.7335 0.0118 0.7527; 0.7588 0.2457 0.0055; 0.7592 0.2442 0.5010; 0.7477 0.4952 0.2610; 0.7401 0.5053 0.7619; 0.7396 0.7410 0.0218; 0.7571 0.7459 0.5088", "Y": "0.2442 0.5034 0.2605", "O": "0.1623 0.1324 0.1396; 0.1079 0.1285 0.3862; 0.1383 0.1358 0.6424; 0.0956 0.1384 0.8982; 0.0907 0.3812 0.1432; 0.1494 0.3793 0.4089; 0.0776 0.3941 0.6597; 0.1630 0.3942 0.9039; 0.1358 0.6425 0.1282; 0.1020 0.6334 0.3859; 0.1400 0.6351 0.6324; 0.1017 0.6341 0.8784; 0.0867 0.8984 0.1518; 0.1592 0.8834 0.3973; 0.0866 0.8877 0.6464; 0.1357 0.8937 0.9063; 0.4087 0.1102 0.1422; 0.3570 0.1239 0.3875; 0.3886 0.1119 0.6358; 0.3474 0.1180 0.8868; 0.3528 0.3586 0.1466; 0.4071 0.3669 0.4071; 0.3285 0.3553 0.6592; 0.4117 0.3627 0.9018; 0.3946 0.6208 0.1324; 0.3620 0.6283 0.3920; 0.3906 0.6135 0.6384; 0.3468 0.6217 0.8849; 0.3370 0.8588 0.1534; 0.4083 0.8734 0.3996; 0.3286 0.8563 0.6621; 0.4099 0.8651 0.9059; 0.6577 0.1233 0.1307; 0.6091 0.1342 0.3822; 0.6368 0.1428 0.6311; 0.5971 0.1356 0.8835; 0.5960 0.3812 0.1546; 0.6569 0.3899 0.4091; 0.5781 0.4013 0.6656; 0.6646 0.3954 0.9117; 0.6396 0.6226 0.1435; 0.6081 0.6390 0.3901; 0.6431 0.6398 0.6404; 0.5970 0.6361 0.8925; 0.5917 0.8780 0.1516; 0.6655 0.8944 0.4113; 0.5790 0.8962 0.6611; 0.6820 0.8975 0.9131; 0.9177 0.1085 0.1179; 0.8590 0.1155 0.3745; 0.8892 0.1155 0.6255; 0.8439 0.1302 0.8683; 0.8398 0.3481 0.1606; 0.9054 0.3599 0.4008; 0.8264 0.3576 0.6568; 0.9079 0.3763 0.9009; 0.8901 0.6075 0.1363; 0.8535 0.6156 0.3861; 0.8922 0.6124 0.6329; 0.8540 0.6518 0.8823; 0.8387 0.8496 0.1580; 0.9121 0.8573 0.4112; 0.8365 0.8570 0.6761"}}, "run_times": ["tighter r²SCAN+rVV10 relaxations of the phases in our DFT code, 12 runs (95 atoms): 56 to 199 s each on 8 vCPUs (AMD EPYC, Intel Xeon).", "one route's r²SCAN+rVV10 relaxations and elastic bands in our DFT code, with starts and steps from PET-MAD, 3 runs (95 atoms): 668 to 2,492 s each on 8 vCPUs (AMD EPYC, Intel Xeon).", "a search for paths with PET-MAD, and its r²SCAN+rVV10 saddles in our DFT code, 2 runs (95 atoms): 994 to 1,058 s each on 16 vCPUs (AMD EPYC).", "r²SCAN+rVV10 single points in our DFT code, with a search for lower electronic states and Bader charges (95 atoms): 1,022 s on 8 vCPUs (AMD EPYC).", "the phases, bands and saddle relaxed again in r²SCAN, in our DFT code, with steps from PET-MAD (95 atoms): 2,451 s on 8 vCPUs (Intel Xeon).", "tighter r²SCAN relaxations of the phases in our DFT code (95 atoms): 229 s on 8 vCPUs (Intel Xeon).", "r²SCAN single points in our DFT code, with a search for lower electronic states (95 atoms): 1,061 s on 8 vCPUs (Intel Xeon).", "the phases, bands and saddle relaxed again in PBEsol, in our DFT code, with steps from PET-MAD (95 atoms): 1,153 s on 8 vCPUs (Intel Xeon).", "tighter PBEsol relaxations of the phases in our DFT code (95 atoms): 124 s on 8 vCPUs (Intel Xeon).", "PBEsol single points in our DFT code, with a search for lower electronic states (95 atoms): 215 s on 8 vCPUs (Intel Xeon).", "the phases, bands and saddle relaxed again in LDA, in our DFT code, with steps from PET-MAD (95 atoms): 1,320 s on 8 vCPUs (Intel Xeon).", "tighter LDA relaxations of the phases in our DFT code (95 atoms): 134 s on 8 vCPUs (Intel Xeon).", "LDA single points in our DFT code, with a search for lower electronic states (95 atoms): 114 s on 8 vCPUs (Intel Xeon).", "HSE06 single points in our DFT code, with a search for lower electronic states (95 atoms): 2,512 s on 16 vCPUs (AMD EPYC 9755).", "r²SCAN+rVV10 single points in our DFT code, with a search for lower electronic states and Berry phases (95 atoms): 1,683 s on 8 vCPUs (Intel Xeon).", "r²SCAN single points in our DFT code, with a search for lower electronic states and Berry phases (95 atoms): 2,303 s on 8 vCPUs (Intel Xeon).", "PBEsol single points in our DFT code, with a search for lower electronic states and Berry phases (95 atoms): 498 s on 8 vCPUs (Intel Xeon).", "LDA single points in our DFT code, with a search for lower electronic states and Berry phases (95 atoms): 480 s on 8 vCPUs (Intel Xeon).", "r²SCAN+rVV10 single points in our DFT code, with a search for lower electronic states, 2 runs (95 atoms): 168 to 193 s each on 8 vCPUs (Intel Xeon)."]}